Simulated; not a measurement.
{"formula": "MgCd2S3", "space_group": "Imm2", "property": "point defect", "of": {"defect": "Cd on Mg's site"}, "method": {"name": "r²SCAN supercell at one k-point, searched from several starting structures in PBEsol, corrected for its size, and set against HSE06's band edges", "program": "VASP 6.6.1, with our DFT code for the band edges and the permittivity, and pydefect 0.10.1 for the correction", "known_error": "This sort of defect wasn't checked systematically, but donors' levels deeper than 0.1 eV were 0.4 eV from measured ones on average, and anion vacancies' 0.6 eV; formation energies were 0.5 eV off for Schottky and Frenkel pairs, nearly all in halides, and a like calculation of neutral oxygen vacancies was 0.8 eV off."}, "notes": ["Charges from +2 to −2 were calculated, in a supercell of 48 atoms whose images lie 10.1 Å apart. There, at one mean-value k-point, away from Γ, VASP relaxed 16 defect structures with PBEsol, and then, with r²SCAN, the best at each charge that the defect held. A relaxation stops, often at its first step in the second functional, once it is predicted to gain under 4 meV more in the first or 8 meV in the second, and that gain is counted. One that runs out of steps may have up to 50 meV left. The size correction (after Kumagai and Oba) uses a static permittivity of 7.9 to 8.0 by axis.", "An electron that might trap itself beside it wasn't sought. Only the nearest neighbours are listed, so longer bonds may be left out. HSE06 often makes so wide a gap too narrow, by a few tenths of an eV or, in the widest, by over 2 eV, so levels may lie further from one edge or both than is given, and one just inside the true gap may be missed. The edges' error also passes into the formation energies of charged states, and of those with a shallow or localised carrier.", "The remaining notes are on the crystal's structure and ground state.", "The gap in r²SCAN is typically 20 to 30% too narrow, by our tests."], "caution": "Some of these results are doubtful; see the notes after them.", "values": {"host_band_gap_eV": 2.78, "stable_charges": [0], "transition_levels": [], "formation_energy_with_fermi_level_at_valence_band_top_eV": {"+2": 0.36, "0": 0.0}, "formation_energy_with_fermi_level_in_mid_gap_eV": 0.0, "growth_for_these_energies": {"favours_the_defect": "most", "chemical_potentials_from_elements_at_0_K_eV": {"Cd": -1.62, "Mg": -3.35}, "in_equilibrium_with": ["the phases into which the crystal would decompose, in its place", "solid CdS from the Materials Project", "solid MgS from the Materials Project"]}}, "structure": {"cell": {"a": 4.107, "b": 12.308, "c": 5.796}, "sites": [["Mg", "2a", 0, 0, 0], ["Cd", "4d", 0, 0.3347, 0.0031], ["S", "2b", 0, 0.5, 0.2676], ["S", "4d", 0, 0.162, 0.2444]], "relaxed_in": "r²SCAN", "starting_structure": "a calculated one from the Alexandria database"}, "ground_state": {"method": "r²SCAN", "program": "our DFT code", "energy_above_hull_meV_per_atom": 12, "magnetic_order": "none"}, "notes_on_the_results": {"notes": ["Aligned by the mean electrostatic potential, HSE06's valence-band top lies 0.40 eV below r²SCAN's, and its conduction-band bottom 0.14 eV above r²SCAN's, whose gap is 2.24 eV with the supercell's settings. Unless it is said below, a deep level stays put while those edges move, so its depth changes by that edge's shift.", "The defect is neutral at every Fermi level, with no level in the gap. No positive state was found to be stable in the gap (though the crossing (+2/0) lies only 0.18 eV inside the valence band).", "At a charge of 0, it has 4 S at 2.55 Å, where Mg had 4 S at 2.45 Å.", "At a charge of +2 it or the atoms near it can rearrange, but the best such structure that was found misses being stable by 0.36 eV where it comes nearest: it has 4 S at 2.43 to 2.72 Å, where Mg had 4 S at 2.45 Å, and lies 0.7 Å off the site, and 2 S atoms have moved 0.9 to 1.1 Å off their sites, and two S have formed a bond of 2.13 Å.", "These energies put the crystal 12 meV per atom above its competing phases of other formulas, which is within the functional's error, so it is taken as level with them, which narrows the chemical potentials' range or fixes them.", "Another form of this crystal is 5 meV per atom lower, so this one may be unstable to a distortion that this supercell can't hold."]}, "run_times": {"this_property": ["Our DFT code, r²SCAN single point (6 atoms, 64 k-points): 7 s on 4 vCPUs (AMD EPYC).", "Our DFT code, HSE06 single point (6 atoms, 72 k-points): 27 s on 16 vCPUs (AMD EPYC).", "Our DFT code, r²SCAN single point with band energies (6 atoms, 135 k-points, bands at 4 k-points): 7 s on 4 vCPUs (AMD EPYC).", "Our DFT code, r²SCAN DFPT Γ-point phonons, permittivity and Born charges with their ground state (6 atoms, 120 k-points, further k-points of its own for the field's response): 30 s on 16 vCPUs (AMD EPYC).", "pydefect, finite-size charge corrections, 14 runs: 2 to 3 s each on 4 vCPUs (AMD EPYC), summing to 31 s.", "Its runs, timed or not, include those on the perfect crystal, and any on an element, but not those behind its hull of competing phases."]}}